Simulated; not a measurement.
{"formula": "YGaGe", "space_group": "Cc", "property": "electric field gradients and quadrupole couplings", "method": {"name": "r²SCAN", "program": "dft", "known_error": "In our tests on 74 crystals, 83 quadrupole couplings of various elements lay typically 10% from the measured ones, and within 25% four times in five, though small ones can be far off."}, "notes": ["The gradients are for atoms at rest. Vzz is the tensor's principal value of largest size. A coupling is the size of eQVzz/h, for the isotope's tabulated quadrupole moment Q (Stone, IAEA, INDC(NDS)-0833, 2021)."], "caution": "Some of these results are doubtful; see the notes after them.", "values": {"sites": {"Y": {"Vzz_1e21_V_per_m2": 1.11, "asymmetry": 0.39}, "Ga": {"Vzz_1e21_V_per_m2": -2.35, "asymmetry": 0.41, "Vzz_axis": "at 72° to its shortest bond (to Ge)", "isotope": "69Ga", "quadrupole_coupling_size_MHz": 9.72, "highest_NQR_line_MHz": 5.0}, "Ge": {"Vzz_1e21_V_per_m2": -4.72, "asymmetry": 0.65, "isotope": "73Ge", "quadrupole_coupling_size_MHz": 22.4, "highest_NQR_line_MHz": 3.6}}}, "structure": {"cell": {"a": 5.914, "b": 5.889, "c": 7.711, "beta": 112.08}, "sites": [["Y", "4a", 0, 0.1144, 0], ["Ga", "4a", 0.1154, 0.4131, 0.6662], ["Ge", "4a", 0.3875, 0.1039, 0.8333]], "relaxed_in": "r²SCAN", "starting_structure": "a calculated one from the Alexandria database"}, "ground_state": {"method": "r²SCAN", "program": "dft", "energy_above_hull_meV_per_atom": 19, "magnetic_order": "none"}, "notes_on_the_results": {"notes": ["By Löwdin's projections, Ga's p orbital along the axis of Vzz holds 0.89 electrons, and the two across it 0.73 each on average. These counts move charge from anions to cations, so they compare only between sites with like neighbours, and to about 0.03 electron. In our tests an imbalance of under 0.2 electron followed the gradient poorly.", "At Y and Ge, a coarser mesh of k-points may change the gradient by up to a quarter, or by 0.04 × 10²¹ V/m² where it is small."]}, "run_times": {"this_property": ["r²SCAN single point with electric field gradients, 2 runs (6 atoms): 32 s (1,536 k-points) and 57 s (3,528 k-points) on 16 vCPUs (Intel Xeon).", "r²SCAN single point (6 atoms, 700 k-points): 84 s on 4 vCPUs (Intel Xeon).", "Together these used 29 vCPU-minutes."]}}